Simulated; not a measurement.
{"property": "binding of a point defect to a dislocation", "host": "SiC", "host_structure": "zinc-blende", "dislocation": "Lomer edge dislocation", "burgers_vector": "1/2⟨110⟩, 3.08 Å long", "line": "⟨110⟩", "glide_plane": "{001}", "core": "C core", "form": "5/7 ring (rings as seen along the line)", "defect": "Mo in place of Si", "series": ["Substitutes for Si, and its vacancy, at the Lomer edge dislocation (C core) in 3C-SiC, by defect", "Mo in place of Si at the dislocations of 3C-SiC, by dislocation"], "definition": "The defect's energy in the perfect crystal less that at its best place found at the core, each over the same cell without it, so that a positive value means attraction. The defect is defined by the atoms added and removed, and may take any shape. The main value has the Fermi level at the middle of each method's own gap, and on each side the charge that HSE06 makes stable there, among those found. The cores' own bands keep their filling.", "cell": "A periodic cell of 560 atoms, 12.3 Å long along the line, has two straight dislocations of opposite sign. Each lies 15 Å from the nearest other, and the cell was strained to cancel its mean stress, except along the line. The two cores are chemically unlike. One dislocation takes the defect.", "method": "Plane-wave PAW DFT in our DFT code, at 0 K, with no vibrations or spin–orbit coupling. Every run has a cutoff of 330 eV (the middle of its fade, and below the program's default for many elements) and Gaussian smearing of 0.01 eV. r²SCAN relaxed the structures, at its own lattice. The values in HSE06 and a dielectric-dependent r²SCAN hybrid (15.3% exact exchange, which is 1/ε∞ in r²SCAN) are single points on those. Each supercell's energy follows our DFT code's search for lower electronic states, magnetic ones included. The reference is a perfect supercell of 576 atoms with the same length along the line. Forces are under 0.02 eV/Å, at the k-point (¼, ¼, ¼). Charged cells have Kumagai and Oba's correction, with r²SCAN's static permittivity (a mean of 9.8), and the two cells are aligned by the potential at the atoms farthest from the cores. A charge counts only where our own test finds its carriers bound to the defect, and not spread through the cell or along a core. A carrier that only a hybrid's own relaxation would trap is missed.", "search": "At the core the learned potential PET-MAD made 55 relaxations, from unlike sites and from random leaps. At each charge of the main search another learned potential relaxed 32 starts. DFT relaxed 17 structures: the lowest of those and some sites picked for their strain or bonding, and at other charges its own lowest and some with a bond opened. The perfect crystal was searched likewise, with 4 in DFT.", "known_errors": "This kind of calculation missed its small check against measurements. In Si, r²SCAN binds neutral O 44% and neutral B 90% more strongly than measured, and neutral Au 53% more weakly, though measurements average over sites. A weaker check of sites, mostly against images of nitride alloys, passed with 9 of 10: in eight cases in GaN, AlN and diamond (four from one experiment) r²SCAN puts the solute on the observed side of the core, as its size alone would, and in GaN it picks the dislocation that gathers more Al, but not the one that gathers more Mg. Binding energies in other hosts, and the charge levels, are unchecked. In 15 repeats, a cell with 1.8 times the atoms changed r²SCAN's binding by 0.025 eV (3%) on average, and by up to 0.08 eV (20%) for a charged dopant in GaAs. In 5, a longer line changed it by 0.016 eV (1%) on average. In 29 random cases, two searches from different seeds, one twice as wide and neither with exchanges of atoms, gave main values within 0.05 eV in 25. For a vacancy and an interstitial in SiC they differed by 0.6 and 0.7 eV (19 and 66%). In 6 cases the energy at some charge differed by over 0.1 eV, so the other charges and the levels are less sure. On 67 bindings in 14 semiconductors, r²SCAN in VASP differed by 0.024 eV (2%) on average, and at most by 0.18 eV (43%), for Cu in InP. That leaves out five in which VASP ended in another spin state, and those in which it gave no value. In 58 tests of r²SCAN, PBEsol and RPBE on small cells, these settings gave forces within 0.5% of those at 600 eV with the default cores.", "doubts": ["Some of these results are doubtful; see the notes after them."], "charge": {"at_the_core": 0, "in_the_perfect_crystal": 1}, "binding_energy_eV": {"r²SCAN": 1.55, "HSE06": 1.46, "dielectric-dependent r²SCAN hybrid": 1.66}, "by_charge": {"+2": {"r²SCAN at the core": "4 C at 1.91–2.11 Å, 0.0 μB", "r²SCAN in the perfect crystal": "4 C at 1.95 Å, 0.0 μB", "binding_eV": {"r²SCAN": 0.86, "HSE06": 0.85}}, "+1": {"r²SCAN at the core": "4 C at 2.02–2.14 Å, 1.0 μB", "r²SCAN in the perfect crystal": "4 C at 1.99 Å, 1.0 μB", "binding_eV": {"r²SCAN": 1.06, "HSE06": 1.03}}, "0": {"r²SCAN at the core": "4 C at 2.09–2.17 Å, 2.0 μB", "r²SCAN in the perfect crystal": "4 C at 2.03 Å, 2.0 μB", "binding_eV": {"r²SCAN": 1.63, "HSE06": 1.62}}, "−1": {"r²SCAN at the core": "4 C at 2.09–2.19 Å, 3.0 μB, but not stable while the clean core is neutral, so the core itself may hold these carriers", "r²SCAN in the perfect crystal": "not calculated"}, "−2": {"r²SCAN at the core": "leaves electrons in a band", "r²SCAN in the perfect crystal": "leaves electrons in a band"}}, "charge_levels": {"about": "Transitions between the charges that count, in eV above the perfect crystal's valence edge, so with no shallow, hydrogen-like ones. HSE06 has only the charges that r²SCAN makes stable, or nearly so, in or near its gap, at the core or in the crystal. The core's are given only within the window in which the clean core stays neutral, as judged by the clean array's bands and by opening a bond to trap two carriers.", "r²SCAN": {"crystal's_gap": 1.72, "in_the_perfect_crystal": {"+2/+1": 0.38, "+1/0": 0.94}, "window": [0.34, 1.66], "at_the_core": {"+1/0": 0.37}, "binding_eV_with_the_Fermi_level_at_the_window's_ends": [1.02, 1.63]}, "HSE06": {"crystal's_gap": 2.23, "in_the_perfect_crystal": {"+2/+1": 0.61, "+1/0": 1.27}, "window": [0.34, 2.18], "at_the_core": {"+2/+1": 0.44, "+1/0": 0.68}, "binding_eV_with_the_Fermi_level_at_the_window's_ends": [0.85, 1.62]}}, "structures_in_r²SCAN": {"about": "Of the main states. Atoms are given in Å from the guest, with z along the line, and at the core y normal to {001}. The crystal's nearest neighbours are 1.89 Å apart. A Löwdin charge depends on its basis, and suits only a comparison of the two places.", "clean_core": {"period_ang": 3.08, "in_6.16_ang_of_line": {"rings_of_3_4_5_or_7_atoms": {"5": 4, "7": 4}, "atoms_without_their_four_usual_neighbours": {"C bonded to 1 C and 3 Si": 4}}, "shortest_and_longest_bonds_ang": {"Si–C": [1.79, 2.07], "C–C": [1.64, 1.64]}, "least_and_greatest_bond_angle_deg": [92, 129]}, "at_the_core": {"ang_from_the_core's_middle": 3.0, "side": "away from the extra half-plane (stretched)", "clean_site's_Voronoi_volume_percent_over_the_crystal's": 19.8, "clean_site's_neighbours": {"C": 4}, "electron's_potential_energy_at_the_clean_site_over_the_far_atoms'_eV": -0.91, "nearest_atoms": "4 C at 2.09–2.17 Å", "ang_off_its_site": 0.13, "host_atoms_that_moved_over_0.3_bonds": 0, "Lowdin_charge_e": 1.02, "moment_added_to_the_cell_muB": 2.0, "guest's_Hirshfeld_moment_muB": 1.59, "atoms": ["Mo 0.00 0.00 0.00", "C 0.00 -1.35 1.59", "C 0.00 -1.35 -1.59", "C 1.92 1.00 0.00", "C -1.92 1.00 0.00", "Si 0.00 -0.13 3.08", "Si 0.00 -0.13 -3.08", "Si 2.05 2.07 1.55", "Si 2.05 2.07 -1.55", "Si -2.05 2.07 1.55", "Si -2.05 2.07 -1.55", "Si 1.59 -2.50 1.54", "Si 1.59 -2.50 -1.54", "Si -1.59 -2.50 1.54", "Si -1.59 -2.50 -1.54", "Si 3.33 -0.25 0.00", "Si -3.34 -0.25 0.00"]}, "in_the_perfect_crystal": {"nearest_atoms": "4 C at 1.99 Å", "ang_off_its_site": 0.0, "host_atoms_that_moved_over_0.3_bonds": 0, "Lowdin_charge_e": 1.1, "moment_added_to_the_cell_muB": 1.0, "guest's_Hirshfeld_moment_muB": 0.74, "charge_correction_eV": 0.11, "atoms": ["Mo 0.00 0.00 0.00", "C -1.89 -0.64 0.00", "C -0.03 1.99 0.00", "C 0.96 -0.68 -1.61", "C 0.96 -0.68 1.61", "Si -0.01 0.01 3.11", "Si -0.01 0.01 -3.11", "Si 1.81 2.54 0.00", "Si -1.79 -2.55 0.00", "Si 2.72 0.01 1.55", "Si 0.90 -2.57 -1.55", "Si -0.91 2.55 1.57", "Si -2.71 0.01 -1.57", "Si 2.72 0.01 -1.55", "Si 0.90 -2.57 1.55", "Si -2.71 0.01 1.58", "Si -0.91 2.55 -1.58"]}}, "notes_on_the_results": {"doubts": ["So whatever happens over about 5 Å from a core may owe more to the cell than to a lone dislocation."]}, "run_times": ["r²SCAN relaxation of the host alone in the dipole's cell, with a search for lower electronic states, in our DFT code (560 atoms): 261 s on 16 vCPUs (AMD EPYC).", "a search of a defect's sites and shapes, with the learned potential PET-MAD, 2 runs (560 to 576 atoms): 318 to 846 s each on 16 vCPUs (AMD EPYC).", "r²SCAN relaxation of the defect in the dipole's cell, with a search for lower electronic states, in our DFT code, 17 runs (560 atoms): 28 to 136 s each on one H100.", "relaxations with a learned potential, and not DFT, 9 runs (560 to 576 atoms): 5 to 9 s each on one shared H100.", "HSE06 single point of the defect in the dipole's cell, with a search for lower electronic states, in our DFT code, 4 runs (560 atoms): 46 to 61 s each on one H100.", "HSE06 single point of the host alone in the dipole's cell, with a search for lower electronic states, in our DFT code (560 atoms): 32 s on one H100.", "r²SCAN relaxation of carriers that the clean core traps, in the dipole's cell, with a search for lower electronic states, in our DFT code, 2 runs (560 atoms): 290 to 336 s each on 16 vCPUs (AMD EPYC).", "dielectric-dependent r²SCAN hybrid single point of the defect in the dipole's cell, with a search for lower electronic states, in our DFT code (560 atoms): 55 s on one H100.", "dielectric-dependent r²SCAN hybrid single point of the host alone in the dipole's cell, with a search for lower electronic states, in our DFT code (560 atoms): 39 s on one H200.", "r²SCAN relaxation of the host alone in the perfect supercell, with a search for lower electronic states, in our DFT code (576 atoms): 245 s on 16 vCPUs (AMD EPYC).", "r²SCAN relaxation of the defect in the perfect supercell, with a search for lower electronic states, in our DFT code, 4 runs (576 atoms): 24 to 80 s each on one H100.", "HSE06 single point of the defect in the perfect supercell, with a search for lower electronic states, in our DFT code, 3 runs (576 atoms): 34 to 55 s each on one H100.", "HSE06 single point of the host alone in the perfect supercell, with a search for lower electronic states, in our DFT code (576 atoms): 29 s on one H200.", "dielectric-dependent r²SCAN hybrid single point of the defect in the perfect supercell, with a search for lower electronic states, in our DFT code (576 atoms): 76 s on one H100.", "dielectric-dependent r²SCAN hybrid single point of the host alone in the perfect supercell, with a search for lower electronic states, in our DFT code (576 atoms): 36 s on one H200."]}